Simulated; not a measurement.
{"series": "HfO2 with n Sr on cation sites and n anion vacancies, in a cell of 32 formula units, as a (111) film at +2% strain", "what_changes": "the number n", "about": "These values are gathered from the members' own records, and the series may have further members that aren't given here. A pair of members is compared in the methods that have both. The methods disagree on it if two put it in opposite orders, each by more than any stated margin, and it's otherwise too close to tell if one is within that margin. Signs are counted likewise. A percentage is null where the mean size is within the margin. Agreement between methods doesn't show that they're right.", "quantities": [{"quantity": "the monoclinic (P2₁/c) phase's energy over that of the polar phase in the film's named orientation, in meV per formula unit"}, {"quantity": "the tetragonal (P4₂/nmc) phase's energy over that of the polar phase in the film's named orientation, in meV per formula unit"}, {"quantity": "the best-oriented polar phase's energy over that of the polar phase in the film's named orientation, in meV per formula unit"}, {"quantity": "the polar phase's gap, in eV", "methods_and_checks": ["DFT, from structures that the learned potential PET-MAD proposed. Each semilocal functional has its own relaxations, and any other method is a single point on those of r²SCAN+rVV10. A film is a bulk cell, strained from its own composition's stress-free polar phase. The gap counts a defect's level. The nearest checks against measurements follow. The HSE06 gap, against a film of Hf0.5Zr0.5O2: 6% too high on 1 value (mark 10%). This met our marks."], "agreement": {"margin": 0.03, "all methods": {"on_each_pair's_order": {"agree": 3, "disagree": 0}}, "r²SCAN against r²SCAN+rVV10": {"on_each_pair's_order": {"agree": 3, "disagree": 0}, "mean_difference": 0.0433, "mean_absolute_difference_as_percent_of_the_mean_size": 1.0}, "PBEsol against r²SCAN+rVV10": {"on_each_pair's_order": {"agree": 3, "disagree": 0}, "mean_difference": -0.513, "mean_absolute_difference_as_percent_of_the_mean_size": 11.4}, "LDA against r²SCAN+rVV10": {"on_each_pair's_order": {"agree": 3, "disagree": 0}, "mean_difference": -0.543, "mean_absolute_difference_as_percent_of_the_mean_size": 12.1}}}, {"quantity": "the barrier to uniform reversal by the tetragonal structure, in meV per formula unit"}, {"quantity": "the barrier to uniform reversal across the cation planes, in meV per formula unit"}, {"quantity": "the barrier on the lowest free path found, in meV per formula unit"}, {"quantity": "the polarisation that reverses by the tetragonal structure, in μC/cm²", "methods_and_checks": ["DFT, from structures that the learned potential PET-MAD proposed. Each semilocal functional has its own relaxations, and any other method is a single point on those of r²SCAN+rVV10. A film is a bulk cell, strained from its own composition's stress-free polar phase. The nearest checks against measurements follow, for r²SCAN+rVV10. The polarisation by the tetragonal route, against spontaneous ones inferred from Y-doped HfO2 films: 12% off on 3 values (mark 20%). This met our marks. That polarisation, against √3 times the remanent one of (111) HfO2 films with Ce, Y or Zr: 2.1 times as large on 5 values (mark 20%); the changes are 46% off; 2 of 2 go the right way. This missed our marks. A remanent value counts only the part of a film that is polar and switches."], "agreement": {"margin": 0.3, "all methods": {"on_each_pair's_order": {"agree": 1, "disagree": 0}}, "r²SCAN against r²SCAN+rVV10": {"on_each_pair's_order": {"agree": 1, "disagree": 0}, "mean_difference": -2.25, "mean_absolute_difference_as_percent_of_the_mean_size": 4.9}, "PBEsol against r²SCAN+rVV10": {"on_each_pair's_order": {"agree": 1, "disagree": 0}, "mean_difference": 0.55, "mean_absolute_difference_as_percent_of_the_mean_size": 1.2}, "LDA against r²SCAN+rVV10": {"on_each_pair's_order": {"agree": 1, "disagree": 0}, "mean_difference": 3.3, "mean_absolute_difference_as_percent_of_the_mean_size": 7.1}}}, {"quantity": "the polarisation that reverses across the cation planes, in μC/cm²", "methods_and_checks": ["DFT, from structures that the learned potential PET-MAD proposed. Each semilocal functional has its own relaxations, and any other method is a single point on those of r²SCAN+rVV10. A film is a bulk cell, strained from its own composition's stress-free polar phase. The nearest checks against measurements follow, for r²SCAN+rVV10. The polarisation by the tetragonal route, against spontaneous ones inferred from Y-doped HfO2 films: 12% off on 3 values (mark 20%). This met our marks. That polarisation, against √3 times the remanent one of (111) HfO2 films with Ce, Y or Zr: 2.1 times as large on 5 values (mark 20%); the changes are 46% off; 2 of 2 go the right way. This missed our marks. A remanent value counts only the part of a film that is polar and switches."]}]}